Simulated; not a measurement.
{"formula": "Mg13Ag3", "space_group": "P-6m2", "property": "plasma frequency and Fermi velocity", "method": {"name": "r²SCAN", "program": "The DFT code and BoltzTraP2 26.3.1", "known_error": "In our tests on 28 metals, its plasma frequencies missed the measured ones by 13% in the median and were mostly too high, most of all in the magnets Fe and FeSn, at 1.7 and 2.6 times the measured."}, "notes": ["BoltzTraP2 interpolated the bands from 5650 irreducible k-points. The sums over the Fermi surface are at 300 K, without spin–orbit coupling. The plasma frequency is Drude's, unscreened. All electrons are taken to have one mean free path λ, which isn't calculated. Correlations that make electrons heavier are left out."], "structure": {"cell": {"a": 6.194, "c": 9.843}, "sites": [["Mg", "1a", 0, 0, 0], ["Mg", "3j", 0.497, 0.503, 0], ["Mg", "3k", 0.4945, 0.5055, 0.5], ["Mg", "6n", 0.8362, 0.1638, 0.2564], ["Ag", "1b", 0, 0, 0.5], ["Ag", "2h", "1/3", "2/3", 0.2483]], "relaxed_in": "r²SCAN", "starting_structure": "a calculated one from the Alexandria database"}, "values": {"plasma_frequency_eV": 6.07, "rms_fermi_velocity_1e5_m_per_s": 9.91, "resistivity_times_mean_free_path_1e-16_ohm_m2": 13.9, "lowest_plasma_frequency_eV": 6.02, "highest_plasma_frequency_eV": 6.09, "resistivity_times_mean_free_path_along_best_axis_1e-16_ohm_m2": 13.8, "resistivity_times_mean_free_path_along_worst_axis_1e-16_ohm_m2": 14.1}, "ground_state": {"method": "r²SCAN", "program": "dft", "energy_above_hull_meV_per_atom": 29, "magnetic_order": "none"}, "notes_on_the_results": {"notes": ["The plasma frequency is 6.09 eV in the ab plane and 6.02 along c, with a root mean square of 6.07. On their own k-mesh, these sums have 0.29 states per eV and atom at the Fermi level.", "The resistivity times λ is 13.8 × 10⁻¹⁶ Ω m² in the ab plane and 14.1 along c, with a harmonic mean of 13.9.", "The remaining notes are on the crystal's structure and ground state.", "The crystal's relaxation began in space group Amm2 with 16 atoms in the primitive cell, and ended within 0.03 Å of the higher symmetry of space group P-6m2."]}, "run_times": {"this_property": ["r²SCAN single point with band energies, 16 runs (16 atoms, 128 k-points): from 18 s (bands at 55 k-points) to 1.8 min (bands at 1,130 k-points) on 16 vCPUs (AMD EPYC), summing to 18 min.", "BoltzTraP2, band interpolation and Boltzmann transport, 5 runs (16 atoms): from 8 s (9 bands, 55 irreducible k-points) to 34 s (10 bands, 2,065 irreducible k-points) on 4 vCPUs (Intel Xeon), summing to 96 s.", "BoltzTraP2, band interpolation and Boltzmann transport (16 atoms, 10 bands, 5,650 irreducible k-points): 2.0 min on 32 vCPUs (Intel Xeon).", "Together these used 6.0 vCPU-hours."]}}